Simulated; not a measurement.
{"material": "amorphous Hf₆₃Al₃₇ oxynitride with 47% N", "family": "amorphous high-κ oxides", "design": {"base": "Hf", "second": "Al", "second_percent": 37, "third": null, "third_percent": 0, "fourth": null, "fourth_percent": 0, "nitrogen": 47}, "nominal_atomic_percent": {"Al": 14.98, "Hf": 25.51, "N": 27.97, "O": 31.54}, "method": "One cell of this glass, which learned potentials quenched from the melt and DFT then relaxed. One cell's values scatter about the glass's. Springs kept the hot anions from pairing. So fast a quench leaves more disorder than a real glass has, and the composition may really crystallise or unmix. VASP then calculated the cells in r²SCAN+rVV10 at one k-point, without spin. A cell counts as relaxed if no force is over 0.15 eV/Å. A learned potential proposes how the ions follow a strain or a field, and directions in which it slides are pinned. That can leave one cell's modulus a fifth too high. The moduli are Voigt's averages, an upper bound. Neighbours are counted within 1.32 times the cation's usual distance to its three nearest anions, and their means are over the cations. The mean bond length averages each kind of bond's median. The formation energy is from the elements' crystals and molecules, whose runs had their own cutoff and k-meshes, with no correction. The electrons' responses are plain r²SCAN's. The spectrum is of independent electrons on a finer mesh, with the empty bands raised by HSE06's shift. Tauc's line is fitted where α is 30,000 to 200,000 per cm, and no gap is given where it ends well below the cells' lowest transitions. The index is at 633 nm, from ε∞ in a finite field, with that spectrum's dispersion.", "check_against_measurements": {"summary": "Against measurements on dense films and bulk glasses of oxides and oxynitrides, this method's mean error, and its root-mean-square error in a change, were: density 1% low and 5% (45 cases); Young's modulus 18% low and 21% (29 cases); index 1% high and 3% (34 cases); dielectric constant κ 3% low and 37% (76 cases); Tauc gap 13% low and 23% (31 cases, and 1 with no value). Over amorphous materials of all sorts, they were 1% high and 2% for 50 bond lengths, and 1% high and 13% for 53 coordination numbers. No formation energy or thermal conductivity was compared.", "properties": {"density": {"bar": "met", "least_change_taken_as_resolved": "12%"}, "Young's modulus": {"bar": "missed, with an error in a change of 21% (23% among films), against a bar of 11% and 64% for predicting no change", "least_change_taken_as_resolved": "26%"}, "refractive index": {"bar": "missed, with an error in a change of 4.1% among films, against a bar of 3.5% and 19% for predicting no change", "least_change_taken_as_resolved": "7%"}, "dielectric constant κ": {"bar": "missed, with an error in a change of 37% (45% among films), against a bar of 15% and 90% for predicting no change", "least_change_taken_as_resolved": "57%"}, "Tauc gap": {"bar": "missed, with an error in a change of 23%, against a bar of 9% and 39% for predicting no change", "least_change_taken_as_resolved": "26%"}, "mean bond length": {"bar": "missed, with an error in a change of 2.7% among films, against a bar of 2% and 22% for predicting no change", "least_change_taken_as_resolved": "4%"}, "mean coordination number": {"bar": "missed, with an error in a change of 13% (15% among films), against a bar of 10% and 69% for predicting no change", "least_change_taken_as_resolved": "17%"}}}, "atoms_in_the_cell": {"Al": 15, "Hf": 24, "N": 27, "O": 30}, "density_g_per_cm3": 7.869, "youngs_modulus_gpa": 175.795, "mean_coordination": 5.256, "mean_bond_length_angstrom": 2.045, "formation_energy_ev_per_atom": -2.568, "static_dielectric_constant": 17.028, "refractive_index": 2.261, "tauc_gap_ev": 3.752, "bulk_modulus_gpa": 148.076, "shear_modulus_gpa": 67.503, "electronic_dielectric_constant": 4.87, "hse06_gap_between_levels_at_gamma_ev": 3.945, "failures": [], "structure_from_the_learned_potential": {"cubic_cell_side_angstrom": 10.553, "positions_angstrom": {"Al": [[10.452, 0.873, 1.482], [9.151, 8.455, 7.652], [7.657, 3.579, 8.25], [2.291, 5.57, 4.465], [5.05, 1.714, 2.41], [4.259, 7.658, 5.728], [8.312, 4.688, 4.123], [6.194, 9.492, 7.392], [5.936, 1.67, 7.984], [7.505, 10.484, 2.097], [7.693, 7.32, 2.318], [1.675, 6.486, 7.748], [4.311, 0.173, 5.327], [3.776, 8.29, 8.825], [2.061, 9.566, 4.689]], "Hf": [[0.577, 8.401, 2.048], [2.539, 2.874, 1.794], [8.882, 0.514, 9.304], [8.976, 9.671, 4.443], [0.26, 3.441, 9.855], [3.161, 3.595, 8.807], [7.354, 6.585, 6.287], [2.545, 6.195, 0.574], [9.951, 2.176, 4.064], [7.607, 3.152, 0.539], [0.059, 4.349, 6.764], [2.727, 2.555, 5.188], [6.833, 1.535, 5.119], [0.809, 8.749, 9.613], [5.001, 4.997, 3.037], [8.886, 6.079, 9.785], [0.374, 0.848, 6.798], [3.381, 0.735, 10.168], [6.645, 8.845, 10.162], [10.178, 6.831, 4.839], [4.524, 8.299, 2.496], [5.763, 5.755, 0.123], [5.259, 4.283, 6.115], [10.378, 5.332, 1.94]], "N": [[9.289, 4.425, 0.496], [3.62, 0.944, 1.562], [0.457, 8.974, 4.133], [0.066, 7.033, 0.569], [10.38, 9.852, 8.152], [7.417, 1.951, 9.164], [5.686, 0.439, 6.578], [2.083, 2.289, 10.104], [8.984, 5.306, 5.789], [0.424, 9.91, 0.705], [6.658, 2.991, 6.805], [7.009, 4.582, 9.642], [4.258, 6.299, 1.733], [0.696, 2.733, 5.665], [1.377, 4.66, 8.456], [9.267, 0.792, 5.596], [8.809, 8.151, 5.813], [7.475, 7.108, 0.427], [2.929, 4.004, 3.723], [8.89, 6.287, 3.222], [4.865, 1.733, 4.327], [7.712, 9.497, 8.398], [3.531, 3.439, 6.776], [1.498, 4.478, 0.984], [2.389, 0.463, 5.737], [3.823, 9.024, 4.463], [1.216, 5.943, 5.961]], "O": [[5.076, 9.61, 8.814], [9.287, 4.331, 8.384], [6.125, 7.297, 3.181], [2.54, 8.163, 1.612], [4.546, 3.357, 1.863], [8.003, 10.224, 0.368], [8.523, 8.877, 2.539], [2.328, 7.188, 9.357], [5.742, 5.726, 7.218], [6.5, 5.042, 4.605], [2.606, 9.62, 9.308], [3.913, 5.019, 9.943], [6.713, 1.599, 1.77], [10.048, 4.061, 3.472], [5.011, 7.468, 9.852], [5.83, 9.436, 1.471], [10.344, 2.011, 8.298], [10.534, 7.238, 8.263], [7.999, 2.902, 4.144], [3.984, 6.151, 4.81], [0.942, 1.811, 2.619], [3.224, 7.631, 7.184], [5.871, 8.142, 6.29], [8.038, 6.932, 8.096], [1.189, 6.421, 3.299], [6.649, 4.651, 1.773], [7.076, 10.438, 3.947], [9.598, 1.885, 0.305], [4.538, 1.951, 9.029], [9.213, 0.71, 2.747]]}}, "structure_relaxed_by_dft": {"cubic_cell_side_angstrom": 10.539, "positions_angstrom": {"Al": [[10.437, 0.875, 1.486], [9.131, 8.433, 7.64], [7.646, 3.587, 8.23], [2.297, 5.555, 4.463], [5.049, 1.696, 2.39], [4.262, 7.651, 5.713], [8.306, 4.684, 4.133], [6.199, 9.486, 7.376], [5.947, 1.681, 7.972], [7.496, 10.47, 2.087], [7.681, 7.312, 2.308], [1.67, 6.464, 7.748], [4.307, 0.161, 5.312], [3.761, 8.286, 8.81], [2.056, 9.526, 4.692]], "Hf": [[0.522, 8.395, 2.04], [2.545, 2.85, 1.784], [8.892, 0.524, 9.293], [8.938, 9.644, 4.443], [0.268, 3.43, 9.849], [3.177, 3.604, 8.798], [7.344, 6.57, 6.275], [2.515, 6.192, 0.57], [9.934, 2.171, 4.056], [7.593, 3.165, 0.534], [0.064, 4.318, 6.764], [2.726, 2.537, 5.184], [6.814, 1.536, 5.103], [0.816, 8.744, 9.589], [4.987, 5.002, 3.033], [8.881, 6.073, 9.765], [0.382, 0.824, 6.78], [3.409, 0.729, 10.13], [6.633, 8.858, 10.147], [10.178, 6.816, 4.84], [4.497, 8.299, 2.467], [5.755, 5.767, 0.125], [5.228, 4.316, 6.097], [10.361, 5.307, 1.948]], "N": [[9.276, 4.414, 0.493], [3.621, 0.908, 1.548], [0.442, 8.936, 4.149], [0.085, 7.0, 0.564], [10.363, 9.827, 8.123], [7.425, 1.956, 9.142], [5.678, 0.452, 6.57], [2.1, 2.287, 10.096], [8.983, 5.286, 5.799], [0.398, 9.899, 0.683], [6.64, 3.009, 6.784], [6.992, 4.582, 9.622], [4.22, 6.285, 1.742], [0.695, 2.701, 5.656], [1.381, 4.66, 8.47], [9.228, 0.789, 5.586], [8.789, 8.12, 5.809], [7.472, 7.113, 0.416], [2.957, 3.991, 3.732], [8.88, 6.28, 3.221], [4.84, 1.701, 4.297], [7.714, 9.48, 8.391], [3.511, 3.442, 6.763], [1.496, 4.457, 0.986], [2.391, 0.44, 5.743], [3.82, 9.002, 4.442], [1.22, 5.916, 5.962]], "O": [[5.071, 9.604, 8.794], [9.283, 4.319, 8.383], [6.101, 7.282, 3.147], [2.513, 8.168, 1.613], [4.541, 3.342, 1.862], [7.988, 10.225, 0.36], [8.545, 8.859, 2.517], [2.316, 7.192, 9.335], [5.702, 5.739, 7.229], [6.505, 5.056, 4.609], [2.601, 9.619, 9.277], [3.908, 5.042, 9.926], [6.716, 1.603, 1.774], [10.041, 4.059, 3.491], [4.96, 7.505, 9.908], [5.849, 9.444, 1.483], [10.361, 1.998, 8.285], [10.5, 7.215, 8.27], [7.979, 2.906, 4.132], [3.996, 6.127, 4.823], [0.952, 1.8, 2.624], [3.22, 7.636, 7.165], [5.873, 8.142, 6.27], [8.01, 6.911, 8.092], [1.194, 6.402, 3.297], [6.622, 4.651, 1.751], [7.063, 10.415, 3.93], [9.592, 1.888, 0.313], [4.561, 1.979, 9.027], [9.199, 0.707, 2.743]]}}, "run_times": ["melt and quench on the learned potential PET-MAD-S 1.6 (with VASP's single points, to correct its pressure), 4 runs (96 to 104 atoms): 3,548 to 7,066 s each on 4 vCPUs (AMD EPYC, Intel Xeon).", "r²SCAN+rVV10 relaxation in VASP, 6 runs (96 to 104 atoms): 268 to 443 s each on 16 vCPUs (AMD EPYC, Intel Xeon).", "r²SCAN response to a field in VASP, 4 runs (96 to 104 atoms): 957 to 2,565 s each on 16 vCPUs (AMD EPYC, Intel Xeon).", "r²SCAN+rVV10 force constants in VASP, 4 runs (96 to 104 atoms): 547 to 743 s each on 16 vCPUs (AMD EPYC).", "r²SCAN+rVV10 elastic constants in VASP, 6 runs (96 to 104 atoms): 728 to 1,395 s each on 16 vCPUs (AMD EPYC, Intel Xeon).", "HSE06 levels in VASP, 4 runs (96 to 104 atoms): 154 to 245 s each on 16 vCPUs (AMD EPYC, Intel Xeon).", "r²SCAN optical spectrum in VASP, 4 runs (96 to 104 atoms): 423 to 822 s each on 16 vCPUs (AMD EPYC, Intel Xeon).", "melt and quench on the learned potential PET-MAD-S 1.6, 2 runs (99 to 104 atoms): 4,198 to 4,563 s each on 4 vCPUs (Intel Xeon)."]}